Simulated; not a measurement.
{"formula": "Ca2TiTaO6", "space_group": "P2_1/m", "property": "Bader charges", "method": {"name": "r²SCAN+U (U = 1.4 eV on Ti), with Bader's analysis of the density", "program": "our DFT code", "known_error": "In our tests on over 100 crystals, our DFT code's and VASP's mean charges of an element differed by 0.01 e in the median, and by about 0.3 e at most, in perchlorates, where our DFT code's match a calculation with all the electrons."}, "notes": ["A Bader charge is not an oxidation state: in a salt it's usually smaller, and in an alloy it also counts how the atoms share the space.", "Our own script averages the atoms' charges, and gives any maximum of the density on a bond between two like atoms of a non-metal or metalloid to those atoms.", "The values leave out spin–orbit coupling.", "The remaining notes are on the crystal's structure and ground state.", "r²SCAN+U can choose the wrong magnetic order, or give one to a crystal that really has none.", "A U can give moments to a compound with one d electron that really has none, as it does the metal SrVO₃, and VO₂, whose ions really pair."], "structure": {"cell": {"a": 5.478, "b": 7.697, "c": 5.656, "beta": 90.24}, "sites": [["Ca", "2e", 0.0143, 0.25, 0.4382], ["Ca", "2e", 0.4858, 0.25, 0.9547], ["Ti", "2a", 0, 0, 0], ["Ta", "2d", 0.5, 0, 0.5], ["O", "2e", 0.5974, 0.25, 0.5297], ["O", "2e", 0.9083, 0.25, 0.0253], ["O", "4f", 0.2117, 0.0489, 0.6964], ["O", "4f", 0.3058, 0.0507, 0.2136]], "relaxed_in": "r²SCAN+U (U = 1.4 eV on Ti)", "starting_structure": "a calculated one from the Materials Project"}, "values": {"mean_charges_e": {"Ca": 1.6, "Ti": 2.08, "Ta": 2.97, "O": -1.37}, "mean_basin_volumes_Å3": {"Ca": 11.5, "Ti": 8.1, "Ta": 8.8, "O": 13.2}}, "ground_state": {"method": "r²SCAN+U", "program": "our DFT code", "energy_above_hull_meV_per_atom": 0, "magnetic_order": "antiferromagnetic"}, "run_times": {"this_property": ["Our DFT code, r²SCAN+U single point with Bader charges (40 atoms, 90 k-points, spin-polarised): 1.9 min on 16 vCPUs (AMD EPYC)."]}}